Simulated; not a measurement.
{"formula": "La2Pd5Zn2", "space_group": "P4/mmm", "property": "orbital make-up of the electronic states", "method": {"name": "r²SCAN, with Löwdin's projections of the states", "program": "our DFT code", "known_error": "In our tests on 61 crystals, our DFT code and VASP agreed within 0.05 eV on a centre and 1 point on a share nine times in ten, but another choice of orbitals often changes a share by 10 to 60% of itself, and typically moves a centre by 0.1 eV, or by 0.3 for an early metal's d and 0.7 for a metal's p."}, "notes": ["Our DFT code projects the states on free atoms' orbitals, made orthogonal by Löwdin's method, and our own script averages over energy, so counts and shares are approximate.", "A shell's centre is the mean energy of the middle 80% of its filled states, over all its element's atoms, and its marks are the means around their 10% and 90% points. Its count includes its share of the bonds, so a formally empty shell has one too.", "In our tests against measurement (in arXiv:1505.05245 and arXiv:2007.11150), r²SCAN put the d states of Zn and Cd 1.6 to 3.2 eV too high.", "Energies are from the Fermi level, and states are counted down to −12 eV, or −17 for La 5d and Zn 3d. A shell may have gaps between its marks, so its centre is a mean and needn't be a level. Weight in a distant band can pull a mark far out, and the centre too.", "Densities of states are of both spins, and are converged to about 5%, except beside narrow peaks and in dips. Those at the Fermi level are averaged over about 0.1 eV, so beside a steep edge they take in its tail.", "The rest of the states lies in shells that aren't named, such as most elements' outer s, or in no orbital, as between the atoms. Most metals' empty p shells aren't projected on, so their neighbours' counts and shares take in part of that weight.", "The d shell of La is wide enough to take in part of the neighbours' states, so its weight in the filled states and at the Fermi level can be too high.", "The f shell of La is empty in the free atom, so its count is mixed in from other states, and its weight in the filled states and at the Fermi level depends much on the projection."], "values": {"filled_shells": {"La 5d": {"electrons_per_atom": 2.2, "centre_eV": -2.94, "lower_mark_eV": -5.2, "upper_mark_eV": -0.5}, "La 4f": {"electrons_per_atom": 0.2, "centre_eV": -2.36, "lower_mark_eV": -4.2, "upper_mark_eV": -0.3}, "Pd 4d": {"electrons_per_atom": 9.3, "centre_eV": -3.12, "lower_mark_eV": -4.4, "upper_mark_eV": -1.9}, "Zn 3d": {"electrons_per_atom": 9.9, "centre_eV": -7.4, "lower_mark_eV": -7.7, "upper_mark_eV": -6.9}}, "states_at_the_fermi_level_per_eV_per_atom": 0.44, "mean_states_per_eV_per_atom_in_ranges_from_the_fermi_level": {"−1.5 to 0 eV": 0.39, "−0.3 to 0 eV": 0.39, "0 to 0.3 eV": 0.45, "0 to 1.5 eV": 0.54}, "shares_at_the_fermi_level_percent": {"La 5d": 37, "Pd 4d": 19, "La 4f": 4, "Zn 3d": 1, "the rest": 39}, "states_at_the_fermi_level_per_eV_per_atom_of_its_element": {"La 5d": 0.75, "La 4f": 0.084, "Pd 4d": 0.15, "Zn 3d": 0.011}}, "structure": {"cell": {"a": 4.27, "c": 9.318}, "sites": [["La", "1a", 0, 0, 0], ["La", "1b", 0, 0, 0.5], ["Pd", "1c", 0.5, 0.5, 0], ["Pd", "4i", 0, 0.5, 0.2245], ["Zn", "2h", 0.5, 0.5, 0.3655]], "relaxed_in": "r²SCAN", "starting_structure": "a calculated one from the Alexandria database"}, "ground_state": {"method": "r²SCAN", "program": "our DFT code", "energy_above_hull_meV_per_atom": 72, "magnetic_order": "none"}, "notes_on_the_results": {"notes": ["Within 1.5 eV of the Fermi level the density of states, per eV and atom and averaged over about 0.1 eV, is highest (0.80) at the lower end of that range. Within 1.5 eV of the Fermi level it is lowest (0.25) at −0.45 eV."]}, "run_times": {"this_property": ["Our DFT code, r²SCAN single point with density of states (9 atoms, 256 k-points, 1,575-point k-mesh for the density of states): 12 s on 16 vCPUs (AMD EPYC)."]}}